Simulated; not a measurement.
{"formula": "AuSc4Se2S", "space_group": "P2/m", "property": "Mössbauer parameters", "of": {"nucleus": "197Au"}, "method": {"name": "r²SCAN", "program": "dft", "known_error": "Those of linear gold(I) were 11 to 38% too small, and those of square-planar gold(III) up to 1.9 mm/s off, most of all where the measured one is near zero."}, "notes": ["Spin–orbit coupling is left out, which can move the gradients at and beside Au. In our tests it moved some heavy elements' by next to nothing, and Bi's in Bi₂Se₃ by over half.", "Where the asymmetry is near 1, the signs and Vzz's axis say little.", "The line was fitted to shifts from −1.47 to +2.45 mm/s, so one outside that range may be further off."], "values": {"sites": {"Au": {"isomer_shift_mm_per_s": null, "quadrupole_splitting_mm_per_s": 2.85, "Vzz_1e21_V_per_m2": 23.9, "asymmetry": 0.9, "Vzz_axis": "along b"}}}, "structure": {"cell": {"a": 6.685, "b": 3.762, "c": 6.767, "beta": 108.55}, "sites": [["Au", "1a", 0, 0, 0], ["Sc", "2m", 0.2364, 0, 0.741], ["Sc", "2n", 0.2421, 0.5, 0.2522], ["Se", "1e", 0.5, 0.5, 0], ["Se", "1g", 0.5, 0, 0.5], ["S", "1f", 0, 0.5, 0.5]], "relaxed_in": "r²SCAN", "starting_structure": "a calculated one from the Alexandria database"}, "ground_state": {"method": "r²SCAN", "program": "dft", "energy_above_hull_meV_per_atom": 77, "magnetic_order": "none"}, "notes_on_the_results": {"notes": ["The parameters are for atoms at rest. Velocities are for the γ ray of 77.3 keV. The splitting has the sign of eQVzz, for the ground level's tabulated quadrupole moment Q of +547 mb (Stone, IAEA, INDC(NDS)-0833, 2021).", "At Au the isomer shift comes out as +8.66 mm/s.", "By Löwdin's projections in the DFT code, Au's d orbitals hold 9.54 electrons, and dxy + dx²−y² − (dxz + dyz)/2 − dz² is −0.01, with z along the axis of Vzz. These counts move charge from anions to cations, so they compare only between sites with like neighbours, and to about 0.03 electron. A positive imbalance makes Vzz more positive, but uneven p orbitals, which aren't counted, often outweigh it.", "The isomer shift is against a source in Pt, from the density at the nucleus by a straight line that is fitted to the measured shifts of 12 sites. It misses those by nearly a fifth of their range, so the shift isn't given as a value."]}, "run_times": {"this_property": ["r²SCAN single point with electric field gradients (8 atoms, 2,376 k-points): 2.1 min on 16 vCPUs (Intel Xeon).", "r²SCAN single point with electric field gradients on a coarser k-mesh as a check (8 atoms, 1,152 k-points): 94 s on 4 vCPUs (Intel Xeon).", "r²SCAN single point (8 atoms, 560 k-points): 44 s on 16 vCPUs (Intel Xeon).", "Together these used 52 vCPU-minutes."]}}